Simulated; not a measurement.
{"formula": "Rb2Cr2SnSe6", "space_group": "C2/m", "property": "effective masses", "method": {"name": "r²SCAN+rVV10 without spin–orbit coupling or phonons, as the bare bands' conductivity masses, averaged over each edge's carriers at 300 K", "program": "The DFT code and BoltzTraP2 26.3.1", "known_error": "We have no test on magnets, whose masses depend strongly on the functional."}, "notes": ["A carrier's mass is the harmonic mean over directions.", "The distance to the next band is the least at one k-point, among the states within 0.1 eV of the edge.", "Spin–orbit coupling on its heavy atoms can change the masses markedly.", "The moments are held in their order, which a real crystal may have lost at 300 K. Another order, even of nearly the same energy, can halve or double a heavy mass.", "Values are capped at 50 mₑ. A heavier mass is only rough, and the interpolation's noise can make it far too light.", "The remaining notes are on the crystal's structure and ground state.", "Without a U, the gap in r²SCAN+rVV10 of a compound with moments on an open d shell can be several times too narrow.", "With spin–orbit coupling a gap in r²SCAN+rVV10 is usually too narrow, so it needn't be nearer the real one than the gap without.", "r²SCAN+rVV10 can choose the wrong magnetic order, or give one to a crystal that really has none."], "caution": "The crystal's structure or ground state is in some doubt; see the notes after the results.", "values": {"electron_mass_mₑ": 1.5, "electron_masses_by_direction_mₑ": {"at 3° from a": 0.96, "along b": 1.2, "at 3° from the normal to the ab plane": 5.8}, "electron_density_of_states_mass_mₑ": 2.4, "effective_density_of_conduction_states_at_300_K_per_cm3": 9.6e+19, "distance_to_the_next_conduction_band_of_its_spin_eV": 0.0, "hole_mass_mₑ": 1.0, "hole_masses_by_direction_mₑ": {"along b": 0.54, "along a": 0.87, "normal to the ab plane": "over 50"}, "hole_density_of_states_mass_mₑ": 2.6, "effective_density_of_valence_states_at_300_K_per_cm3": 1.1e+20, "distance_to_the_next_valence_band_of_its_spin_eV": 0.0}, "structure": {"cell": {"a": 6.55, "b": 11.389, "c": 8.28, "beta": 104.57}, "sites": [["Rb", "4g", 0, 0.1631, 0], ["Cr", "4h", 0, 0.3325, 0.5], ["Sn", "2c", 0, 0, 0.5], ["Se", "4i", 0.2937, 0, 0.3215], ["Se", "8j", 0.2322, 0.1741, 0.6767]], "relaxed_in": "r²SCAN+rVV10", "starting_structure": "a calculated one from the Alexandria database"}, "ground_state": {"method": "r²SCAN+rVV10", "program": "dft", "energy_above_hull_meV_per_atom": 8, "magnetic_order": "antiferromagnetic"}, "notes_on_the_results": {"notes": ["Holes: 0.54 mₑ along b, 0.87 along a and 77 normal to the ab plane, with a harmonic mean of 1.00. Their density-of-states mass, with all bands and valleys, is 2.64 mₑ. At the edge's own wavevector, the next band of its spin lies 0.02 eV lower. Among the states within 0.1 eV of the edge, that vertical distance falls to zero.", "The magnetic cell is twice as large as the crystal's primitive cell. That folds the bands, so the next band can be the same one, brought from another wavevector.", "The remaining notes are on the crystal's structure and ground state.", "The ground state's band edges weren't searched for again with spin–orbit coupling, so its gap with that may be too wide."]}, "run_times": {"this_property": ["r²SCAN+rVV10 single point with band energies, 7 runs (22 atoms, 72 k-points, spin-polarised): from 28 s (bands at 2 k-points) to 4.6 min (bands at 262 k-points) on 16 vCPUs, summing to 19 min.", "BoltzTraP2, band interpolation and Boltzmann transport (22 atoms, 16 bands, 741 irreducible k-points): 20 s on 4 vCPUs (AMD EPYC).", "Together these used 5.1 vCPU-hours."]}}